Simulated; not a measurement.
{"formula": "Ca2H3Cl", "space_group": "P-3m1", "property": "electric field gradients and quadrupole couplings", "method": {"name": "r²SCAN", "program": "dft", "known_error": "In our tests on 74 crystals, 83 quadrupole couplings of various elements lay typically 10% from the measured ones, and within 25% four times in five, though small ones can be far off."}, "notes": ["The gradients are for atoms at rest. Vzz is the tensor's principal value of largest size. A coupling is the size of eQVzz/h, for the isotope's tabulated quadrupole moment Q (Stone, IAEA, INDC(NDS)-0833, 2021). A site's number counts its element's sites in the structure's order.", "Our tests had no ²H.", "The remaining notes are on the crystal's structure and ground state.", "The gap in r²SCAN is typically 20 to 30% too narrow, by our tests."], "structure": {"cell": {"a": 3.84, "c": 6.563}, "sites": [["Ca", "2d", "1/3", "2/3", 0.1948], ["H", "1a", 0, 0, 0], ["H", "2d", "1/3", "2/3", 0.8444], ["Cl", "1b", 0, 0, 0.5]], "relaxed_in": "r²SCAN", "starting_structure": "a calculated one, made by putting other elements into a structure from the Materials Project or the Crystallography Open Database and relaxing it with the learned potential PET-OMat"}, "values": {"sites": {"Ca": {"Vzz_1e21_V_per_m2": 2.17, "asymmetry": 0.0, "isotope": "43Ca", "quadrupole_coupling_size_MHz": 2.14, "highest_NQR_line_MHz": 0.459}, "H1": {"Vzz_1e21_V_per_m2": -0.018, "asymmetry": 0.0, "isotope": "2H", "quadrupole_coupling_size_MHz": 0.0013, "highest_NQR_line_MHz": 0.0009}, "H2": {"Vzz_1e21_V_per_m2": -0.122, "asymmetry": 0.0, "isotope": "2H", "quadrupole_coupling_size_MHz": 0.0084, "highest_NQR_line_MHz": 0.0063}, "Cl": {"Vzz_1e21_V_per_m2": 0.96, "asymmetry": 0.0, "Vzz_axis": "along c (towards a neighbouring H)", "isotope": "35Cl", "quadrupole_coupling_size_MHz": 1.89, "highest_NQR_line_MHz": 0.946}}}, "ground_state": {"method": "r²SCAN", "program": "dft", "energy_above_hull_meV_per_atom": 19, "magnetic_order": "none"}, "notes_on_the_results": {"notes": ["By Löwdin's projections, Cl's p orbital along the axis of Vzz holds 1.81 electrons, and the two across it 1.85 each on average. These counts move charge from anions to cations, so they compare only between sites with like neighbours, and to about 0.03 electron. In our tests an imbalance of under 0.2 electron followed the gradient poorly."]}, "run_times": {"this_property": ["r²SCAN single point with electric field gradients (6 atoms, 576 k-points): 5 s on 4 vCPUs (Intel Xeon).", "r²SCAN single point (6 atoms, 576 k-points): 10 s on 4 vCPUs (Intel Xeon).", "Together these used 60 vCPU-seconds."]}}